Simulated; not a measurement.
{"formula": "KNpSnCl6", "space_group": "P-31c", "property": "Mössbauer parameters", "of": {"nucleus": "237Np"}, "method": {"name": "r²SCAN", "program": "dft", "known_error": "In our tests its isomer shifts missed 6 measured ones by 6 mm/s on average, of a range of 92."}, "notes": ["The parameters are for atoms at rest. They are calculated with harder PAW data than usual. Velocities are for the γ ray of 59.54 keV. They are calculated without the U, on the structure and in the magnetic order that r²SCAN+U gave. The coupling is eQVzz, for the ground level's tabulated quadrupole moment Q of +3886 mb (Stone, IAEA, INDC(NDS)-0833, 2021).", "The isomer shift is against NpAl₂, from the density at the nucleus by a straight line that is fitted to the measured shifts of 6 sites. So few sites, of which only one is in a metal, make the known error itself unsure. The one of Np(VI) was missed by 16 mm/s when it was left out of the fit. We haven't compared this nucleus's calculated couplings with measured ones.", "Spin–orbit coupling is left out, which can move the gradients at and beside Np and Sn. In our tests it moved some heavy elements' by next to nothing, and Bi's in Bi₂Se₃ by over half.", "The gradients are those of the magnetic state, whose order, uneven filling of the orbitals or slight distortion can give a site a gradient or an asymmetry that the structure's symmetry forbids.", "The remaining notes are on the crystal's structure and ground state.", "The ground state's moments on neptunium are the spins alone, without the orbital moments that spin–orbit coupling brings. The real moments on neptunium, and their order, may be quite different, or they may vanish.", "With spin–orbit coupling a gap in r²SCAN+U is usually too narrow, so it needn't be nearer the real one than the gap without.", "r²SCAN+U can choose the wrong magnetic order, or give one to a crystal that really has none."], "caution": "The crystal's structure or ground state is in some doubt; see the notes after the results.", "values": {"sites": {"Np": {"isomer_shift_mm_per_s": 30, "quadrupole_coupling_mm_per_s": null}}}, "structure": {"cell": {"a": 7.397, "c": 12.854}, "sites": [["K", "2b", 0, 0, 0], ["Np", "2c", "1/3", "2/3", 0.25], ["Sn", "2d", "2/3", "1/3", 0.25], ["Cl", "12i", 0.0079, 0.3633, 0.1339]], "relaxed_in": "r²SCAN+U (U = 1 eV on Np)", "starting_structure": "a calculated one from the Alexandria database"}, "ground_state": {"method": "r²SCAN+U", "program": "dft", "energy_above_hull_meV_per_atom": 61, "magnetic_order": "ferromagnetic", "kind_of_order_is_decided_in_this_method": false}, "notes_on_the_results": {"notes": ["At Np the calculation gives a quadrupole coupling eQVzz of +31.20 mm/s, from Vzz = +15.9 along c and η = 0, with Vzz in 10²¹ V/m².", "No quadrupole coupling is given as a value, since the f shell may be partly filled, and this calculation can't be relied on for which of its orbitals are filled.", "No hyperfine field is given, since at Np it usually comes mostly from the 5f electrons' orbital moment, which needs spin–orbit coupling.", "The remaining notes are on the crystal's structure and ground state.", "The magnetic order is undecided, since the lowest states are too close to rank with confidence. The spins lie 7.4 Å or more apart and hardly couple, so they would be paramagnetic at all but the lowest temperatures.", "The electrons with a U may settle in several states, and this is the lowest that a search found in this cell."]}, "run_times": {"this_property": ["r²SCAN single point (18 atoms, 18 k-points, spin-polarised): 58 s on 4 vCPUs (Intel Xeon).", "r²SCAN single point (18 atoms, 75 k-points, spin-polarised): 21 s on 16 vCPUs (AMD EPYC).", "r²SCAN single point with electric field gradients (18 atoms, 75 k-points, spin-polarised, 800 eV cutoff): 90 s on 16 vCPUs (Intel Xeon).", "Together these used 33 vCPU-minutes."]}}